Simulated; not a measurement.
{"formula": "CoTcF6", "space_group": "R-3", "property": "effective masses", "method": {"name": "r²SCAN+U without spin–orbit coupling or phonons, as the bare bands' conductivity masses, averaged over each edge's carriers at 300 K", "program": "The DFT code and BoltzTraP2 26.3.1"}, "notes": ["A carrier's mass is the harmonic mean over directions.", "The distance to the next band is the least at one k-point, among the states within 0.1 eV of the edge.", "A density-of-states mass is that of one band with both spins which would hold as many carriers.", "The moments are held in their order, which a real crystal may have lost at 300 K. Another order, even of nearly the same energy, can halve or double a heavy mass.", "These masses can depend strongly on the U, and with the same U two codes differed by a quarter in one of our tests. Real carriers in such a crystal may hop as small polarons, which are left out.", "Coordinates of k are in the reciprocal axes of the conventional cell.", "The remaining notes are on the crystal's structure and ground state.", "r²SCAN+U can choose the wrong magnetic order, or give one to a crystal that really has none."], "caution": "Some of these results are doubtful; see the notes after them.", "values": {"electron_mass_mₑ": 16, "electron_masses_by_direction_mₑ": {"in the ab plane": 12, "along c": 46}, "electron_density_of_states_mass_mₑ": 17, "effective_density_of_conduction_states_at_300_K_per_cm3": 1.7e+21, "conduction_bottom_at": "zone-boundary point k = (0, 0.5, 1)", "distance_to_the_next_conduction_band_of_its_spin_eV": 0.01, "distance_to_the_conduction_bottom_of_the_other_spin_eV": 0.93, "hole_mass_mₑ": 6.7, "hole_masses_by_direction_mₑ": {"in the ab plane": 6.5, "along c": 6.9}, "hole_density_of_states_mass_mₑ": 12, "effective_density_of_valence_states_at_300_K_per_cm3": 1e+21, "valence_top_at": "zone-boundary point k = (0, 0.5, 1)", "distance_to_the_next_valence_band_of_its_spin_eV": 0.0, "distance_to_the_valence_top_of_the_other_spin_eV": 1.41}, "structure": {"cell": {"a": 5.14, "c": 13.727}, "sites": [["Co", "3a", 0, 0, 0], ["Tc", "3b", 0, 0, 0.5], ["F", "18f", 0.0099, 0.3759, 0.2486]], "relaxed_in": "r²SCAN+U (U = 2.3 eV on Co)", "starting_structure": "a calculated one from the Alexandria database"}, "ground_state": {"method": "r²SCAN+U", "program": "dft", "energy_above_hull_meV_per_atom": 0, "magnetic_order": "ferrimagnetic"}, "notes_on_the_results": {"notes": ["The remaining notes are on the crystal's structure and ground state.", "The crystal has moments on Tc, which has no U, and in our tests on such compounds the gap in r²SCAN+U was typically a third of HSE06's."], "on_the_method": {"known_error": "We have no test on magnets or on bands as narrow as its electrons' and holes', whose masses depend strongly on the functional and the U, and whose real carriers often hop as small polarons."}}, "run_times": {"this_property": ["r²SCAN+U single point with band energies, 4 runs (8 atoms, 432 k-points, spin-polarised): from 9 s (bands at 90 k-points) to 16 s (bands at 320 k-points) on 16 vCPUs (AMD EPYC), summing to 49 s.", "BoltzTraP2, band interpolation and Boltzmann transport (8 atoms, 8 bands, 356 irreducible k-points): 7 s on 4 vCPUs (AMD EPYC).", "Together these used 14 vCPU-minutes."]}}